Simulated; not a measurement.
{"formula": "HgHfS2", "space_group": "R3m", "property": "effective masses", "method": {"name": "r²SCAN+rVV10 without spin–orbit coupling or phonons, as the bare bands' conductivity masses, averaged over each edge's carriers at 300 K", "program": "The DFT code and BoltzTraP2 26.3.1", "known_error": "In our tests against HSE06 with spin–orbit coupling, r²SCAN's mean masses were 8% off for the electrons of 12 semiconductors and 13% off for the holes of nine, which were mostly too light."}, "notes": ["A carrier's mass is the harmonic mean over directions.", "The distance to the next band is the least at one k-point, among the states within 0.1 eV of the edge.", "Coordinates of k are in the reciprocal axes of the conventional cell."], "caution": "The crystal's structure or ground state is in some doubt; see the notes after the results.", "values": {"electron_mass_mₑ": 0.4, "electron_masses_by_direction_mₑ": {"in the ab plane": 0.31, "along c": 0.94}, "electron_density_of_states_mass_mₑ": 1.4, "effective_density_of_conduction_states_at_300_K_per_cm3": 4.1e+19, "conduction_bottom_at": "zone-boundary point k = (0, 0.5, 1)", "distance_to_the_next_conduction_band_eV": 2.1, "hole_mass_mₑ": 0.85, "hole_masses_by_direction_mₑ": {"in the ab plane": 0.58, "along c": 16}, "hole_density_of_states_mass_mₑ": 3.3, "effective_density_of_valence_states_at_300_K_per_cm3": 1.5e+20, "valence_top_at": "near k = (0.31, 0.35, 0.93)", "distance_to_the_next_valence_band_eV": 2.66}, "structure": {"cell": {"a": 3.598, "c": 26.434}, "sites": [["Hg", "3a", 0, 0, 0], ["Hf", "3a", 0, 0, 0.1688], ["S", "3a", 0, 0, 0.5572], ["S", "3a", 0, 0, 0.7803]], "relaxed_in": "r²SCAN+rVV10", "starting_structure": "a calculated one from the Alexandria database"}, "ground_state": {"method": "r²SCAN+rVV10", "program": "dft", "energy_above_hull_meV_per_atom": 47, "magnetic_order": "none"}, "notes_on_the_results": {"notes": ["The remaining notes are on the crystal's structure and ground state.", "The crystal's relaxation began in space group Cm with 4 atoms in the primitive cell, and ended within 0.03 Å of the higher symmetry of space group R3m.", "The crystal's strongest bonds, judged by their lengths, formed layers before its relaxation, and now form a three-dimensional network.", "In r²SCAN+rVV10, a gap as narrow as this crystal's is often half the real one, or less."]}, "run_times": {"this_property": ["r²SCAN+rVV10 single point with band energies, 6 runs (4 atoms, 243 k-points): from 7 s (bands at 1 k-point) to 50 s (bands at 320 k-points) on 4 vCPUs (Intel Xeon), summing to 2.3 min.", "BoltzTraP2, band interpolation and Boltzmann transport (4 atoms, 2 bands, 695 irreducible k-points): 12 s on 4 vCPUs (AMD EPYC).", "Together these used 10 vCPU-minutes."]}}